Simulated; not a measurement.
{"conductor": "Al3Sc (L12)", "space_group": "Pm-3m (221)", "shape": "a free-standing (110) film with both faces ending in Al", "atoms_in_the_bare_cut's_repeat": "Al20Sc6", "nominal_thickness_nm_at_r²SCAN's_lattice": 1.88, "series": ["The (110) films of Al3Sc (L12) with both faces ending in Al", "Conductors' bare films of about 1.8 nm in thickness"], "about": "The ballistic conductance counts the channels that are open along the current, with the atoms at rest. It's the most that this perfect periodic structure could pass, with ideal contacts, and isn't a resistivity: a real line conducts far less once it's longer than a mean free path, and roughness can scatter its surface's states most.", "method": "Plane-wave PAW DFT in VASP, in r²SCAN, PBEsol and RPBE, at 450 eV, with the datasets Al and Sc_sv, about 15 Å of vacuum and no dipole correction. The structure is r²SCAN's, and in PBEsol and RPBE it's scaled evenly to that method's own bulk volume, without being relaxed again. The self-consistent run, which gives the work function, has a Gaussian smearing of 0.06 eV, and k-points that span 60 Å or more. In its fixed potential we took the bands and their slopes at 88 k-points in r²SCAN. Our own script then continued each level linearly across its cell of that mesh, found the chemical potential at 300 K, and averaged the number of open channels over the electrons' energies. The bulk's values are calculated likewise, along the same direction. The nominal thickness is that of a layer that holds the conductor's atoms at the bulk's mean volume for an atom. The excess energy is at 0 K, over as much of the bulk crystal as its atoms make, with the rest as Al metal. That is a lower bound, as the conductor may form a richer compound before it can stand beside that element. 1 fΩ m² is 10⁻¹⁵ Ω m², and one quantum is 77.5 µS.", "structure_found_by": "It's a flat cut through the crystal. It keeps r²SCAN's bulk lattice along its plane, in the shortest repeat. PBEsol relaxed all its atoms, both as cut and from a shaken start with no symmetry. The shaken one ended no lower, to within 8 meV, so r²SCAN then relaxed the other. Longer repeats and other packings weren't searched, so it needn't be the lowest form, and a real film might reconstruct or break up. r²SCAN's relaxation has 0.1 eV of smearing, and k-points that span 40 Å or more. With those it also tried a start with parallel moments and one with mixed signs. No moment of 0.1 μB stayed that lowers the cell by 3 meV, so the final runs start with no spin.", "tests": "Our sums gave free electrons' exact conductance within 1% in one, two and three dimensions, but they can miscount at a node or a small gap, usually upwards, unless the mesh there is very fine. Several metals' bulk conductances are within about 1% of those that a second code, our DFT code, gave by another method, and CoSi's and CuAl2's within 3%. A finer mesh moved most tested bulks' by at most about 1%. In seven films, of Cu, Ru, Mo, NiAl, MoP, CoSi and NbAs, a cutoff of 600 eV, 5 Å more vacuum, denser k-points or a finer mesh for the bands moved r²SCAN's conductance by at most 1.1%, its excess energy by 0.4% and its work function by 0.03 eV (0.7%). ", "lab_check": "The conductance hasn't been checked against measurements. The work functions missed our check, on 24 clean faces of ten elements, in films of 1.5 nm or more, against Derry, Kern and Worth's recommended values (as arXiv:1902.07811 quotes them). On average r²SCAN's were 0.28 eV (5.9%) off, PBEsol's 0.20 eV (4.2%) and RPBE's 0.41 eV (8.7%), mostly too low, where our mark was 5%. Their changes between faces were 38 to 43% off, against a mark of 35%, though about 89% had the right sign.", "results": {"r²SCAN": {"ballistic_conductance_along": {"[001]": {"in_quanta_of_2e2_over_h_per_nm_of_width": 12.3, "per_area_of_the_cross_section_per_fOhm_m2": 0.509, "the_bulk's_per_fOhm_m2": 0.581, "over_the_bulk's": 0.876, "quanta_with_the_chemical_potential_shifted_by_eV": {"-0.2": 13.0, "-0.1": 13.6, "+0.1": 11.1, "+0.2": 10.9}, "conductivity_over_the_bulk's_if_all_states_had_one_lifetime": 0.608}, "[1-10]": {"in_quanta_of_2e2_over_h_per_nm_of_width": 10.0, "per_area_of_the_cross_section_per_fOhm_m2": 0.413, "the_bulk's_per_fOhm_m2": 0.571, "over_the_bulk's": 0.722, "quanta_with_the_chemical_potential_shifted_by_eV": {"-0.2": 9.2, "-0.1": 9.61, "+0.1": 9.94, "+0.2": 10.2}, "conductivity_over_the_bulk's_if_all_states_had_one_lifetime": 0.443}}, "density_of_states_at_the_chemical_potential_per_eV_and_atom_of_the_conductor": 0.414, "the_bulk's_density_of_states": 0.291, "work_function_eV": 4.1, "excess_energy_eV_per_atom": 0.154, "excess_energy_per_nominal_surface_J_m2": 1.36}, "PBEsol": {"lengths_scaled_by": 0.9967, "ballistic_conductance_along": {"[001]": {"in_quanta_of_2e2_over_h_per_nm_of_width": 12.3, "per_area_of_the_cross_section_per_fOhm_m2": 0.509, "the_bulk's_per_fOhm_m2": 0.584, "over_the_bulk's": 0.87, "quanta_with_the_chemical_potential_shifted_by_eV": {"-0.2": 13.4, "-0.1": 13.1, "+0.1": 11.5, "+0.2": 11.4}, "conductivity_over_the_bulk's_if_all_states_had_one_lifetime": 0.586}, "[1-10]": {"in_quanta_of_2e2_over_h_per_nm_of_width": 10.1, "per_area_of_the_cross_section_per_fOhm_m2": 0.417, "the_bulk's_per_fOhm_m2": 0.576, "over_the_bulk's": 0.724, "quanta_with_the_chemical_potential_shifted_by_eV": {"-0.2": 9.11, "-0.1": 9.78, "+0.1": 10.5, "+0.2": 11.0}, "conductivity_over_the_bulk's_if_all_states_had_one_lifetime": 0.433}}, "density_of_states_at_the_chemical_potential_per_eV_and_atom_of_the_conductor": 0.457, "the_bulk's_density_of_states": 0.31, "work_function_eV": 4.09, "excess_energy_eV_per_atom": 0.159, "excess_energy_per_nominal_surface_J_m2": 1.41}, "RPBE": {"lengths_scaled_by": 1.0122, "ballistic_conductance_along": {"[001]": {"in_quanta_of_2e2_over_h_per_nm_of_width": 12.5, "per_area_of_the_cross_section_per_fOhm_m2": 0.509, "the_bulk's_per_fOhm_m2": 0.574, "over_the_bulk's": 0.887, "quanta_with_the_chemical_potential_shifted_by_eV": {"-0.2": 12.9, "-0.1": 13.3, "+0.1": 11.2, "+0.2": 11.3}, "conductivity_over_the_bulk's_if_all_states_had_one_lifetime": 0.593}, "[1-10]": {"in_quanta_of_2e2_over_h_per_nm_of_width": 10.6, "per_area_of_the_cross_section_per_fOhm_m2": 0.43, "the_bulk's_per_fOhm_m2": 0.562, "over_the_bulk's": 0.766, "quanta_with_the_chemical_potential_shifted_by_eV": {"-0.2": 9.06, "-0.1": 9.59, "+0.1": 10.5, "+0.2": 11.1}, "conductivity_over_the_bulk's_if_all_states_had_one_lifetime": 0.456}}, "density_of_states_at_the_chemical_potential_per_eV_and_atom_of_the_conductor": 0.489, "the_bulk's_density_of_states": 0.328, "work_function_eV": 3.99, "excess_energy_eV_per_atom": 0.133, "excess_energy_per_nominal_surface_J_m2": 1.14}}, "agreement_on_the_conductance_per_area": {"[001]": {"range_across_methods_as_percent_of_their_mean": 0, "it_is": "below the bulk's in every method"}, "[1-10]": {"range_across_methods_as_percent_of_their_mean": 4, "it_is": "below the bulk's in every method"}}, "inside_the_film": {"about": "In r²SCAN. The shares of the conductance along [001] weigh each state by its projections on the atoms' spheres, which favour d orbitals.", "layers": 13, "spacings_of_the_top_layers_in_the_bulk_and_here_A": [[1.445, 1.298], [1.445, 1.509], [1.445, 1.457]], "percent_of_the_conductance_by_layer_from_the_top": [["Al2", 5.0], ["AlSc", 14.1], ["Al2", 3.3], ["AlSc", 12.0], ["Al2", 3.2], ["AlSc", 11.0], ["Al2", 2.8], ["AlSc", 11.0], ["Al2", 3.2], ["AlSc", 12.0], ["Al2", 3.3], ["AlSc", 14.1], ["Al2", 5.0]]}, "structure_in_r²SCAN": {"repeat_A": [[4.0866, 0.0, 0.0], [0.0, 5.7793, 0.0]], "currents'_directions": {"[001]": [1.0, 0.0, 0.0], "[1-10]": [0.0, 1.0, 0.0]}, "atoms_A": [["Al", 2.043, 1.382, 7.544], ["Al", 2.043, -1.382, 7.544], ["Al", 4.087, 0.0, 8.728], ["Sc", 4.087, 2.89, 8.955], ["Al", 2.043, -1.424, 10.35], ["Al", 2.043, 1.424, 10.35], ["Al", 4.087, 2.89, 11.795], ["Sc", 4.087, 0.0, 11.819], ["Al", 2.043, 1.441, 13.263], ["Al", 2.043, -1.441, 13.263], ["Al", 4.087, 0.0, 14.715], ["Sc", 4.087, 2.89, 14.692], ["Al", 2.043, -1.445, 16.15], ["Al", 2.043, 1.445, 16.15], ["Al", 4.087, 2.89, 17.585], ["Sc", 4.087, 0.0, 17.608], ["Al", 2.043, 1.449, 19.037], ["Al", 2.043, -1.449, 19.037], ["Al", 4.087, 0.0, 20.505], ["Sc", 4.087, 2.89, 20.481], ["Al", 2.043, -1.465, 21.95], ["Al", 2.043, 1.465, 21.95], ["Al", 4.087, 2.89, 23.572], ["Sc", 4.087, 0.0, 23.345], ["Al", 2.043, 1.508, 24.756], ["Al", 2.043, -1.508, 24.756]]}, "run_times": ["r²SCAN relaxation of a bulk crystal, in VASP, 3 runs (1 to 4 atoms): 12 to 28 s each on 16 vCPUs (AMD EPYC).", "r²SCAN bands of a bulk crystal, in VASP (4 atoms): 249 s on 32 vCPUs (Intel Xeon).", "PBEsol relaxation of a bulk crystal, in VASP, 4 runs (1 to 4 atoms): 6 to 19 s each on 16 vCPUs (AMD EPYC).", "PBEsol bands of a bulk crystal, in VASP (4 atoms): 132 s on 32 vCPUs (AMD EPYC).", "RPBE relaxation of a bulk crystal, in VASP, 4 runs (1 to 4 atoms): 6 to 17 s each on 16 vCPUs (AMD EPYC).", "RPBE bands of a bulk crystal, in VASP (4 atoms): 50 s on 32 vCPUs (AMD EPYC).", "PBEsol relaxation of a film, in VASP, 2 runs (26 atoms): 426 to 666 s each on 32 vCPUs (AMD EPYC, Intel Xeon).", "r²SCAN relaxation of a film, in VASP (26 atoms): 853 s on 32 vCPUs (AMD EPYC).", "r²SCAN single point of a film, in VASP, 2 runs (26 atoms): 994 to 1,070 s each on 32 vCPUs (Intel Xeon).", "r²SCAN bands of a film, in VASP (26 atoms): 2,470 s on 32 vCPUs (AMD EPYC).", "r²SCAN single point of a bulk crystal, in VASP, 2 runs (1 to 4 atoms): 20 to 176 s each on 16 vCPUs (AMD EPYC, Intel Xeon).", "PBEsol bands of a film, in VASP (26 atoms): 717 s on 32 vCPUs (Intel Xeon).", "PBEsol single point of a bulk crystal, in VASP, 2 runs (1 to 4 atoms): 5 to 38 s each on 16 vCPUs (AMD EPYC, Intel Xeon).", "RPBE bands of a film, in VASP (26 atoms): 958 s on 32 vCPUs (AMD EPYC).", "RPBE single point of a bulk crystal, in VASP, 2 runs (1 to 4 atoms): 37 to 131 s each on 16 vCPUs (AMD EPYC)."]}